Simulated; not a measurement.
{"formula": "CaRh4Si3", "space_group": "P4/mmm", "property": "plasma frequency and Fermi velocity", "method": {"name": "r²SCAN", "program": "The DFT code and BoltzTraP2 26.3.1", "known_error": "In our tests on 28 metals, its plasma frequencies missed the measured ones by 13% in the median and were mostly too high, most of all in the magnets Fe and FeSn, at 1.7 and 2.6 times the measured."}, "notes": ["BoltzTraP2 interpolated the bands from 160 irreducible k-points. The sums over the Fermi surface are at 300 K, without spin–orbit coupling. The plasma frequency is Drude's, unscreened. All electrons are taken to have one mean free path λ, which isn't calculated. Correlations that make electrons heavier are left out."], "structure": {"cell": {"a": 4.025, "c": 7.77}, "sites": [["Ca", "1a", 0, 0, 0], ["Rh", "4i", 0, 0.5, 0.3185], ["Si", "1b", 0, 0, 0.5], ["Si", "2h", 0.5, 0.5, 0.1658]], "relaxed_in": "r²SCAN", "starting_structure": "a calculated one from the Alexandria database"}, "values": {"plasma_frequency_eV": 4.63, "rms_fermi_velocity_1e5_m_per_s": 6.14, "resistivity_times_mean_free_path_1e-16_ohm_m2": 14.7, "lowest_plasma_frequency_eV": 4.57, "highest_plasma_frequency_eV": 4.75, "resistivity_times_mean_free_path_along_best_axis_1e-16_ohm_m2": 14.6, "resistivity_times_mean_free_path_along_worst_axis_1e-16_ohm_m2": 14.8}, "ground_state": {"method": "r²SCAN", "program": "dft", "energy_above_hull_meV_per_atom": 39, "magnetic_order": "none"}, "notes_on_the_results": {"notes": ["The plasma frequency is 4.57 eV in the ab plane and 4.75 along c, with a root mean square of 4.63. On their own k-mesh, these sums have 0.34 states per eV and atom at the Fermi level.", "The resistivity times λ is 14.8 × 10⁻¹⁶ Ω m² in the ab plane and 14.6 along c, with a harmonic mean of 14.7."]}, "run_times": {"this_property": ["r²SCAN single point with band energies, 2 runs (8 atoms, 384 k-points): 16 s (bands at 72 k-points) and 17 s (bands at 160 k-points) on 4 vCPUs.", "r²SCAN single point with band energies (8 atoms, 384 k-points, bands at 320 k-points): 9 s on 16 vCPUs (AMD EPYC).", "BoltzTraP2, band interpolation and Boltzmann transport, 2 runs (8 atoms, 6 bands): 8 s (160 irreducible k-points) and 9 s (72 irreducible k-points) on 4 vCPUs (AMD EPYC).", "Together these used 5.7 vCPU-minutes."]}}